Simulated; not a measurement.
{"material": "Ta₃Sb on In₂AsP(001)", "family": "metallic compounds on III–V and II–VI semiconductors", "design": {"semiconductor": "In2AsP", "face": "(001)", "contact": "Ta3Sb"}, "name": "Ta₃Sb on In₂AsP(001)", "semiconductor": "In2AsP", "semiconductor_face": "(001)", "contact": "Ta3Sb", "contact_structure": "relaxed from COD 1538657", "contact_space_group": "Pm-3n", "spin": "none, so any magnetic order is left out", "terminating_element": null, "segregated_element": null, "method": "Periodic cells of alternating semiconductor and contact, each with two interfaces and its own orientation of the contact, which takes the strain. The learned potential PET-MAD chose each cell's endings and arrangement. Our DFT code then relaxed all but the semiconductor's middle in r²SCAN (PAW, 480 eV). A barrier joins r²SCAN's Fermi level to the bulk's HSE06 band edges through the electrostatic potential in that middle, with spin–orbit coupling in the valence edge. It and the interface energy are means of the cell's two interfaces. The interface energy is against the bulk semiconductor and the strained contact, whose strain energy is the learned potential's, at the chemical potentials given, which are in the middle of any range that is left free, and against the pure element for any added atoms. That with no reservoir has each cell at the potentials that favour it least, of those that the two crystals allow with the difference between the two mixed elements held as given. A relaxation has settled once its forces are under 0.12 eV/Å and the next step promises under 0.03 eV, or once they are under 0.35 eV/Å and two steps have gained under 0.03 eV.", "check_against_measurements": {"summary": "This method failed its comparison with measurements on such contacts. Against 47 published barriers of cleanly laid contacts on III–V crystals, nearly all pure metals and two on an antimony-covered face, it was 0.30 eV off (root mean square), and 0.19 eV too low on average. The difference between two contacts on one crystal was 0.22 eV off, which is worse than the 0.17 eV of predicting none, though the difference between two semiconductors under one metal did beat that. These compounds, the ordered alloys and interface energies are unchecked. So these values are this method's, and aren't known to be a real contact's.", "properties": {}}, "notes": ["with one cell, the barrier is that of the arrangement found, and another search could give a different one", "arsenic's chemical potential is against its layers as r²SCAN relaxed them, which lie much further apart than in grey arsenic", "every interface is clean and at 0 K; the search lets the outer 3 to 4 Å of each crystal mix, which for a reactive metal can take up most or all of the contact, as that may be only 11 Å thick", "the search is short and can miss the lowest arrangement, and the barriers have no image lowering or band bending", "the k-mesh is shifted to leave out the zone's centre, so states at a band's very edge aren't sampled; a negative barrier means that the Fermi level lies in the band, and its size is rough", "VASP supplied the band edges' small steps from the k-mesh to the true extrema, and the spin–orbit shift", "the two mixed elements' chemical potentials differ as the energies of formation of InAs and InP do, or as nearly as the contact allows", "In₂AsP is an ordered crystal, which stands for the alloy with equal parts"], "caution": "Some of these results are doubtful; see the notes after them.", "electron_barrier_eV": 0.04, "hole_barrier_eV": 0.71, "hse06_band_gap_eV": 0.75, "interface_energy_J_per_m2": 0.37, "interface_energy_with_no_reservoir_J_per_m2": 0.7, "values_are": "means over the cells", "cells_without_a_result": 0, "barrier_standard_error_eV": 0.14, "barrier_standard_error_is": "from the 0.14 eV by which such a contact's cells usually scatter", "chemical_potentials_against_the_elements_eV": {"In": -0.37, "As": -0.39, "P": -0.37, "Ta": -0.11, "Sb": -0.33}, "cells": [{"contact_face": "(110)", "contact_strains_percent": [-1.3, -6.9], "area_angstrom2": 108.3, "formula": "As30In54P31Sb18Ta71", "electron_barrier_eV": 0.04, "hole_barrier_eV": 0.71, "interface_energy_J_per_m2": 0.37, "rough_electron_barriers_at_the_semiconductors_upper_and_lower_faces_from_the_field_in_its_middle_eV": [-0.07, 0.14], "k_mesh": [4, 2, 1], "largest_force_eV_per_angstrom": 0.103, "relaxation_settled": true, "thickest_mixed_layer_angstrom": 0.0, "contact_atoms": 89, "contact_atoms_over_3.6_angstrom_from_the_semiconductors": 54, "structure_from_the_learned_potential": {"lattice_angstrom": [[0.0, 8.496, 0.0], [-12.742, 0.0, 0.0], [4.234, 3.283, 43.07]], "species": ["Sb", "Sb", "Sb", "Sb", "Sb", "Sb", "Ta", "Ta", "Ta", "Ta", "Ta", "Ta", "Ta", "Ta", "Ta", "Ta", "Ta", "Ta", "Ta", "Ta", "Ta", "Ta", "Ta", "P", "P", "P", "P", "P", "P", "P", "In", "In", "In", "In", "In", "In", "As", "As", "As", "As", "As", "As", "In", "In", "In", "In", "In", "In", "P", "P", "P", "P", "P", "P", "In", "In", "In", "In", "In", "In", "As", "As", "As", "As", "As", "As", "In", "In", "In", "In", "In", "In", "P", "P", "P", "P", "P", "P", "In", "In", "In", "In", "In", "In", "As", "As", "As", "As", "As", "As", "In", "In", "In", "In", "In", "In", "P", "P", "P", "P", "P", "P", "In", "In", "In", "In", "In", "In", "As", "As", "As", "As", "As", "As", "In", "In", "In", "In", "In", "In", "P", "P", "P", "P", "P", "P", "In", "In", "In", "In", "In", "In", "As", "As", "As", "As", "As", "As", "Ta", "Ta", "Ta", "Ta", "Ta", "Ta", "Ta", "Ta", "Ta", "Ta", "Ta", "Ta", "Ta", "Ta", "Ta", "Ta", "Ta", "Ta", "Sb", "Sb", "Sb", "Sb", "Sb", "Sb", "Ta", "Ta", "Ta", "Ta", "Ta", "Ta", "Ta", "Ta", "Ta", "Ta", "Ta", "Ta", "Ta", "Ta", "Ta", "Ta", "Ta", "Ta", "Sb", "Sb", "Sb", "Sb", "Sb", "Sb", "Ta", "Ta", "Ta", "Ta", "Ta", "Ta", "Ta", "Ta", "Ta", "Ta", "Ta", "Ta", "Ta", "Ta", "Ta", "Ta", "Ta", "Ta"], "cartesian_positions_angstrom": [[-8.518, 0.254, -17.737], [-8.471, 4.409, -17.725], [-0.056, 5.891, -17.66], [-12.736, 1.504, -17.669], [-4.252, 7.127, -17.643], [-4.241, 3.145, -17.64], [-6.982, 6.645, -16.822], [-10.083, 6.515, -16.807], [-11.184, 3.765, -16.775], [-5.784, 0.852, -16.775], [-1.527, 3.613, -16.764], [-2.721, 0.937, -16.727], [-10.611, 0.876, -15.801], [-8.415, 2.378, -15.781], [-6.208, 3.932, -15.734], [-2.326, 6.341, -15.66], [-0.089, 7.888, -15.604], [-8.121, 8.129, -14.8], [-8.946, 5.089, -14.784], [-12.26, 5.143, -14.763], [-4.787, 7.876, -14.745], [-0.32, 2.168, -14.654], [-3.838, 2.347, -14.608], [-6.351, 1.59, -14.443], [-10.563, 3.068, -14.432], [-2.261, 0.15, -14.408], [-10.585, 7.138, -14.405], [-1.926, 4.21, -14.37], [-6.617, 6.074, -14.372], [-4.349, 5.139, -14.289], [-12.703, 0.53, -12.241], [-8.6, 4.475, -12.064], [-4.155, 0.677, -12.033], [-8.432, 8.432, -12.031], [-0.048, 3.665, -12.002], [-4.244, 3.788, -11.958], [-10.637, 0.004, -10.587], [-2.025, 0.033, -10.585], [-6.438, 4.223, -10.544], [-6.279, 0.04, -10.5], [-10.678, 4.192, -10.47], [-2.131, 4.251, -10.476], [-10.65, 6.378, -8.971], [-10.614, 2.076, -8.924], [-6.343, 6.37, -8.971], [-6.384, 2.131, -8.922], [-2.12, 6.422, -8.986], [-2.117, 2.109, -8.942], [-8.495, 6.372, -7.501], [-8.495, 2.124, -7.501], [-4.247, 6.372, -7.501], [-4.247, 2.124, -7.501], [0.0, 6.372, -7.501], [0.0, 2.124, -7.501], [-8.495, 8.496, -6.048], [-8.495, 4.248, -6.048], [-4.247, 8.496, -6.048], [-4.247, 4.248, -6.048], [0.0, 0.0, -6.048], [0.0, 4.248, -6.048], [-10.618, 8.496, -4.501], [-10.618, 4.248, -4.501], [-6.371, 8.496, -4.501], [-6.371, 4.248, -4.501], [-2.124, 8.496, -4.501], [-2.124, 4.248, -4.501], [-10.618, 6.372, -2.952], [-10.618, 2.124, -2.952], [-6.371, 6.372, -2.952], [-6.371, 2.124, -2.952], [-2.124, 6.372, -2.952], [-2.124, 2.124, -2.952], [-8.495, 6.372, -1.5], [-8.495, 2.124, -1.5], [-4.247, 6.372, -1.5], [-4.247, 2.124, -1.5], [0.0, 6.372, -1.5], [0.0, 2.124, -1.5], [-8.495, 8.496, -0.047], [-8.495, 4.248, -0.047], [-4.247, 8.496, -0.047], [-4.247, 4.248, -0.047], [0.0, 0.0, -0.047], [0.0, 4.248, -0.047], [-10.618, 8.496, 1.5], [-10.618, 4.248, 1.5], [-6.371, 8.496, 1.5], [-6.371, 4.248, 1.5], [-2.124, 8.496, 1.5], [-2.124, 4.248, 1.5], [-10.618, 6.372, 3.048], [-10.618, 2.124, 3.048], [-6.371, 6.372, 3.048], [-6.371, 2.124, 3.048], [-2.124, 6.372, 3.048], [-2.124, 2.124, 3.048], [-8.495, 6.372, 4.501], [-8.495, 2.124, 4.501], [-4.247, 6.372, 4.501], [-4.247, 2.124, 4.501], [0.0, 6.372, 4.501], [0.0, 2.124, 4.501], [-8.495, 8.496, 5.954], [-8.495, 4.248, 5.954], [-4.247, 8.496, 5.954], [-4.247, 4.248, 5.954], [0.0, 0.0, 5.954], [0.0, 4.248, 5.954], [-10.618, 8.496, 7.501], [-10.618, 4.248, 7.501], [-6.371, 8.496, 7.501], [-6.371, 4.248, 7.501], [-2.124, 8.496, 7.501], [-2.124, 4.248, 7.501], [-10.614, 6.38, 9.064], [-10.666, 2.143, 9.046], [-6.396, 6.382, 9.007], [-6.35, 2.114, 9.006], [-2.098, 6.355, 9.044], [-2.134, 2.116, 9.07], [-8.491, 2.251, 10.387], [-4.262, 6.231, 10.401], [-4.263, 1.929, 10.53], [-8.485, 6.542, 10.529], [-12.731, 6.291, 10.613], [-0.024, 2.194, 10.63], [-4.522, 4.123, 11.887], [-8.254, 4.354, 11.9], [-12.738, 8.482, 11.981], [-8.436, 0.217, 12.008], [-4.361, 8.272, 12.031], [-12.727, 4.259, 12.372], [-2.314, 5.017, 14.004], [-10.477, 3.33, 14.009], [-2.224, 0.701, 14.069], [-10.552, 7.661, 14.075], [-6.408, 2.078, 14.14], [-6.388, 6.289, 14.149], [-0.409, 6.974, 14.619], [-12.37, 1.389, 14.632], [-3.922, 7.184, 14.693], [-4.755, 4.097, 14.705], [-8.871, 1.178, 14.702], [-8.047, 4.269, 14.714], [-0.021, 4.179, 15.435], [-2.176, 2.806, 15.75], [-4.289, 1.366, 15.773], [-10.612, 5.549, 15.757], [-8.504, 6.988, 15.786], [-6.397, 8.428, 15.855], [-1.606, 8.38, 16.567], [-11.183, 8.468, 16.575], [-2.678, 5.643, 16.597], [-10.112, 2.713, 16.607], [-6.929, 2.799, 16.68], [-5.864, 5.557, 16.68], [-0.013, 6.268, 17.555], [-0.034, 2.086, 17.558], [-4.262, 7.717, 17.656], [-8.526, 0.639, 17.662], [-4.263, 3.482, 17.655], [-8.524, 4.872, 17.664], [-10.173, 7.018, 18.601], [-5.902, 1.358, 18.641], [-1.655, 4.204, 18.601], [-6.887, 6.998, 18.644], [-2.617, 1.334, 18.597], [-11.135, 4.148, 18.605], [-6.394, 4.176, 19.542], [-2.131, 7.0, 19.502], [-10.658, 1.35, 19.509], [-4.266, 5.596, 19.609], [-0.021, 8.421, 19.54], [-8.525, 2.756, 19.614], [-9.021, 5.579, 20.486], [-4.759, 8.413, 20.496], [-0.512, 2.741, 20.454], [-8.036, 8.436, 20.503], [-3.771, 2.77, 20.481], [-12.272, 5.607, 20.456], [-6.401, 6.305, 21.496], [-2.138, 0.633, 21.462], [-10.66, 3.47, 21.494], [-6.396, 2.054, 21.494], [-2.124, 4.877, 21.486], [-10.643, 7.713, 21.475], [-8.043, 4.19, 22.498], [-3.77, 7.017, 22.484], [-12.281, 1.35, 22.48], [-4.752, 4.17, 22.481], [-0.498, 6.991, 22.476], [-9.022, 1.33, 22.507], [-4.27, 1.352, 23.381], [-0.019, 4.172, 23.472], [-8.519, 6.995, 23.42], [-2.137, 2.761, 23.454], [-10.64, 5.579, 23.472], [-6.402, 8.427, 23.471], [-6.886, 2.736, 24.336], [-2.585, 5.596, 24.341], [-11.072, 8.387, 24.31], [-5.917, 5.608, 24.34], [-1.7, 8.448, 24.288], [-10.202, 2.759, 24.364]]}, "structure_relaxed_in_r2scan": {"lattice_angstrom": [[0.0, 8.496, 0.0], [-12.742, 0.0, 0.0], [4.232, 3.304, 43.17]], "species": ["Sb", "Sb", "Sb", "Sb", "Sb", "Sb", "Ta", "Ta", "Ta", "Ta", "Ta", "Ta", "Ta", "Ta", "Ta", "Ta", "Ta", "Ta", "Ta", "Ta", "Ta", "Ta", "Ta", "P", "P", "P", "P", "P", "P", "P", "In", "In", "In", "In", "In", "In", "As", "As", "As", "As", "As", "As", "In", "In", "In", "In", "In", "In", "P", "P", "P", "P", "P", "P", "In", "In", "In", "In", "In", "In", "As", "As", "As", "As", "As", "As", "In", "In", "In", "In", "In", "In", "P", "P", "P", "P", "P", "P", "In", "In", "In", "In", "In", "In", "As", "As", "As", "As", "As", "As", "In", "In", "In", "In", "In", "In", "P", "P", "P", "P", "P", "P", "In", "In", "In", "In", "In", "In", "As", "As", "As", "As", "As", "As", "In", "In", "In", "In", "In", "In", "P", "P", "P", "P", "P", "P", "In", "In", "In", "In", "In", "In", "As", "As", "As", "As", "As", "As", "Ta", "Ta", "Ta", "Ta", "Ta", "Ta", "Ta", "Ta", "Ta", "Ta", "Ta", "Ta", "Ta", "Ta", "Ta", "Ta", "Ta", "Ta", "Sb", "Sb", "Sb", "Sb", "Sb", "Sb", "Ta", "Ta", "Ta", "Ta", "Ta", "Ta", "Ta", "Ta", "Ta", "Ta", "Ta", "Ta", "Ta", "Ta", "Ta", "Ta", "Ta", "Ta", "Sb", "Sb", "Sb", "Sb", "Sb", "Sb", "Ta", "Ta", "Ta", "Ta", "Ta", "Ta", "Ta", "Ta", "Ta", "Ta", "Ta", "Ta", "Ta", "Ta", "Ta", "Ta", "Ta", "Ta"], "cartesian_positions_angstrom": [[-8.529, 0.222, -17.799], [-8.475, 4.409, -17.796], [-0.053, 5.848, -17.744], [-12.721, 1.514, -17.745], [-4.243, 7.138, -17.719], [-4.255, 3.088, -17.724], [-6.966, 6.649, -16.864], [-10.085, 6.486, -16.855], [-11.178, 3.763, -16.813], [-5.805, 0.818, -16.808], [-1.533, 3.572, -16.784], [-2.693, 0.942, -16.751], [-10.616, 0.862, -15.834], [-8.412, 2.378, -15.842], [-6.169, 3.96, -15.761], [-2.354, 6.291, -15.679], [-0.071, 7.843, -15.708], [-8.125, 8.13, -14.8], [-8.947, 5.059, -14.78], [-12.224, 5.135, -14.76], [-4.751, 7.93, -14.731], [-0.325, 2.114, -14.639], [-3.865, 2.305, -14.582], [-6.383, 1.614, -14.492], [-10.562, 3.042, -14.491], [-2.199, 0.127, -14.457], [-10.567, 7.13, -14.469], [-1.904, 4.169, -14.425], [-6.629, 6.088, -14.451], [-4.362, 5.196, -14.274], [-12.735, 0.606, -12.16], [-8.588, 4.535, -12.045], [-4.207, 0.596, -12.042], [-8.44, 8.408, -12.036], [-0.025, 3.76, -12.06], [-4.22, 3.737, -11.974], [-10.646, -0.009, -10.573], [-2.072, 0.03, -10.568], [-6.404, 4.238, -10.546], [-6.308, 0.041, -10.469], [-10.673, 4.192, -10.462], [-2.108, 4.271, -10.5], [-10.649, 6.365, -8.969], [-10.612, 2.068, -8.933], [-6.343, 6.371, -8.966], [-6.385, 2.151, -8.927], [-2.121, 6.415, -8.978], [-2.116, 2.126, -8.956], [-8.495, 6.372, -7.501], [-8.495, 2.124, -7.501], [-4.247, 6.372, -7.501], [-4.247, 2.124, -7.501], [0.0, 6.372, -7.501], [0.0, 2.124, -7.501], [-8.495, 8.496, -6.048], [-8.495, 4.248, -6.048], [-4.247, 8.496, -6.048], [-4.247, 4.248, -6.048], [0.0, 0.0, -6.048], [0.0, 4.248, -6.048], [-10.618, 8.496, -4.501], [-10.618, 4.248, -4.501], [-6.371, 8.496, -4.501], [-6.371, 4.248, -4.501], [-2.124, 8.496, -4.501], [-2.124, 4.248, -4.501], [-10.618, 6.372, -2.952], [-10.618, 2.124, -2.952], [-6.371, 6.372, -2.952], [-6.371, 2.124, -2.952], [-2.124, 6.372, -2.952], [-2.124, 2.124, -2.952], [-8.495, 6.372, -1.5], [-8.495, 2.124, -1.5], [-4.247, 6.372, -1.5], [-4.247, 2.124, -1.5], [0.0, 6.372, -1.5], [0.0, 2.124, -1.5], [-8.495, 8.496, -0.047], [-8.495, 4.248, -0.047], [-4.247, 8.496, -0.047], [-4.247, 4.248, -0.047], [0.0, 0.0, -0.047], [0.0, 4.248, -0.047], [-10.618, 8.496, 1.5], [-10.618, 4.248, 1.5], [-6.371, 8.496, 1.5], [-6.371, 4.248, 1.5], [-2.124, 8.496, 1.5], [-2.124, 4.248, 1.5], [-10.618, 6.372, 3.048], [-10.618, 2.124, 3.048], [-6.371, 6.372, 3.048], [-6.371, 2.124, 3.048], [-2.124, 6.372, 3.048], [-2.124, 2.124, 3.048], [-8.495, 6.372, 4.501], [-8.495, 2.124, 4.501], [-4.247, 6.372, 4.501], [-4.247, 2.124, 4.501], [0.0, 6.372, 4.501], [0.0, 2.124, 4.501], [-8.495, 8.496, 5.954], [-8.495, 4.248, 5.954], [-4.247, 8.496, 5.954], [-4.247, 4.248, 5.954], [0.0, 0.0, 5.954], [0.0, 4.248, 5.954], [-10.618, 8.496, 7.501], [-10.618, 4.248, 7.501], [-6.371, 8.496, 7.501], [-6.371, 4.248, 7.501], [-2.124, 8.496, 7.501], [-2.124, 4.248, 7.501], [-10.632, 6.376, 9.076], [-10.668, 2.14, 9.05], [-6.399, 6.384, 9.019], [-6.341, 2.11, 9.017], [-2.079, 6.356, 9.052], [-2.113, 2.119, 9.072], [-8.496, 2.235, 10.38], [-4.246, 6.233, 10.389], [-4.242, 1.947, 10.517], [-8.499, 6.516, 10.52], [-12.74, 6.281, 10.648], [-0.012, 2.22, 10.638], [-4.508, 4.133, 11.892], [-8.266, 4.325, 11.899], [-12.737, 8.498, 11.963], [-8.504, 0.185, 11.992], [-4.281, 8.284, 12.002], [-12.749, 4.243, 12.445], [-2.369, 5.057, 14.029], [-10.43, 3.296, 14.036], [-2.187, 0.688, 14.108], [-10.598, 7.674, 14.117], [-6.429, 2.084, 14.178], [-6.371, 6.284, 14.182], [-0.464, 6.941, 14.572], [-12.325, 1.413, 14.582], [-3.934, 7.233, 14.668], [-4.754, 4.077, 14.692], [-8.864, 1.134, 14.681], [-8.049, 4.291, 14.701], [-0.023, 4.18, 15.472], [-2.17, 2.81, 15.748], [-4.291, 1.376, 15.786], [-10.622, 5.551, 15.754], [-8.502, 6.986, 15.793], [-6.396, 8.431, 15.889], [-1.598, 8.366, 16.578], [-11.191, 8.486, 16.587], [-2.693, 5.655, 16.604], [-10.102, 2.706, 16.615], [-6.943, 2.819, 16.698], [-5.854, 5.541, 16.695], [-0.01, 6.277, 17.582], [-0.04, 2.08, 17.582], [-4.262, 7.712, 17.687], [-8.532, 0.647, 17.69], [-4.263, 3.483, 17.694], [-8.532, 4.878, 17.698], [-10.165, 7.019, 18.602], [-5.899, 1.354, 18.642], [-1.637, 4.194, 18.597], [-6.898, 7.008, 18.645], [-2.63, 1.338, 18.595], [-11.153, 4.163, 18.608], [-6.398, 4.181, 19.557], [-2.132, 7.0, 19.51], [-10.662, 1.355, 19.517], [-4.266, 5.597, 19.653], [-0.025, 8.425, 19.581], [-8.529, 2.761, 19.654], [-9.042, 5.596, 20.53], [-4.769, 8.426, 20.539], [-0.523, 2.754, 20.496], [-8.031, 8.43, 20.546], [-3.753, 2.76, 20.52], [-12.265, 5.599, 20.498], [-6.412, 6.306, 21.532], [-2.139, 0.634, 21.497], [-10.667, 3.47, 21.528], [-6.394, 2.057, 21.526], [-2.121, 4.882, 21.522], [-10.648, 7.72, 21.51], [-8.04, 4.176, 22.527], [-3.764, 7.004, 22.505], [-12.275, 1.342, 22.526], [-4.764, 4.188, 22.508], [-0.505, 7.008, 22.518], [-9.035, 1.35, 22.539], [-4.272, 1.357, 23.42], [-0.02, 4.171, 23.501], [-8.526, 7.002, 23.457], [-2.144, 2.771, 23.499], [-10.643, 5.578, 23.521], [-6.402, 8.433, 23.509], [-6.908, 2.75, 24.405], [-2.613, 5.61, 24.417], [-11.108, 8.394, 24.398], [-5.899, 5.611, 24.405], [-1.677, 8.444, 24.362], [-10.176, 2.758, 24.447]]}}], "notes_on_the_results": {"notes": ["in cell 1 the two interfaces together are rich in the semiconductor's anions, as the search could choose among a face's endings and add atoms; a real contact with fewer to draw on could have another barrier", "at electron barriers under 0.10 eV the Fermi level is inside r²SCAN's own conduction band, whose electrons may hold the barrier up", "the search could add or remove atoms at the chemical potentials given, as if from a reservoir, and the interface energy includes what that gained; had the two crystals been their only source, with pure elements left over or the alloy's proportions shifted, the same cells would give 0.70 J/m², or less if those elements reacted in turn", "along (001) this ordered alloy is a stack of pure planes, and the search tried only three of each face's four endings, so which parent compound's layer meets the contact, and a surplus of up to a plane, may come from that limit or from only a slight preference"]}, "run_times": ["structure search with the learned potential PET-MAD (204 atoms): 1,002 s on 16 vCPUs (AMD EPYC).", "r²SCAN relaxation in our DFT code (204 atoms): 417 s on 60 vCPUs (Intel Xeon).", "r²SCAN single point in our DFT code (204 atoms): 839 s on 60 vCPUs (Intel Xeon)."]}